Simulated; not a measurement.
{"formula": "BaMg2Sn2O7", "space_group": "I4/mmm", "property": "large polarons", "method": {"name": "r²SCAN, by Fröhlich's model and Feynman's solution of it, from the band masses, the Born charges and the vibrations at Γ", "program": "dft", "known_error": "In our tests on six simple semiconductors and halides, the electrons' coupling lay within 20% of the value that follows from measurements in five (listed by Devreese, arXiv:cond-mat/0004497) and was half of it in CuCl (whose measured phonon we took from memory), and holes, edges of d or f bands and compounds of Pb, Bi or Po weren't tested."}, "notes": ["Spin–orbit coupling is left out. Where an edge is made of the levels of Sn, other than s levels, it can change that carrier's mass severalfold, and the other values change with the mass.", "Masses are in electron masses, at the polar phonons' energy from each band edge, and α is the Fröhlich coupling. The model leaves out short-range forces, which can trap a carrier whatever its α.", "Here k is in the reciprocal vectors of the cell that is given.", "The remaining notes are on the crystal's structure and ground state.", "The gap of an oxide of Zn, Cd, In or tetravalent Sn in r²SCAN is often half the real one."], "caution": "Some of these results are doubtful; see the notes after them.", "values": {"electron_frohlich_coupling": 1.65, "electron_polaron_binding_meV": 107, "electron_polaron_mass_m_e": 0.44, "hole_frohlich_coupling": 4.19, "hole_polaron_binding_meV": 280, "hole_polaron_mass_m_e": null, "mean_longitudinal_polar_phonon_meV": 63}, "structure": {"cell": {"a": 4.144, "c": 17.229}, "sites": [["Ba", "2a", 0, 0, 0], ["Mg", "4d", 0, 0.5, 0.25], ["Sn", "4e", 0, 0, 0.3826], ["O", "2b", 0, 0, 0.5], ["O", "4e", 0, 0, 0.2639], ["O", "8g", 0, 0.5, 0.1228]], "relaxed_in": "r²SCAN", "starting_structure": "a calculated one from the Alexandria database"}, "ground_state": {"method": "r²SCAN", "program": "dft", "energy_above_hull_meV_per_atom": 44, "magnetic_order": "none"}, "notes_on_the_results": {"notes": ["ε∞ is 3.83 and ε₀ is 14.6, and 1/ε∞ − 1/ε₀, as a mean over directions, is 0.193. The longitudinal polar modes that screen most lie between 40 and 94 meV.", "Electrons, at Γ: the conductivity mass is 0.32, and α uses ⟨√m⟩² = 0.32. Summed over the polar modes, α is 1.65, and with a mean phonon of 63 meV the length √(ħ/2mω) is 13.7 Å. The polaron is bound by 107 meV, and its mass is 0.44.", "Holes, at the zone-boundary point k = (0.5, 0.5, 0): the conductivity mass is 1.6, and α uses ⟨√m⟩² = 2.0, over 2 bands. Summed over the polar modes, α is 4.19, and with a mean phonon of 63 meV the length √(ħ/2mω) is 5.4 Å. The polaron is bound by 280 meV, and its mass is 10. With the band's anisotropy, the coupling is taken to add to the polaron's mass as α = 5.89 would in a round band. The bands' mixing, which is left out, would make the polaron heavier. By direction and band, the masses run from about 0.90 to 48 or more, so one mass stands for them only roughly. The polaron's mass counts as no value, since at so strong a coupling it rises steeply with any error in α, and the carrier may trap itself."]}, "run_times": {"this_property": ["r²SCAN DFPT Γ-point phonons, permittivity and Born charges with their ground state (12 atoms, 100 k-points, further k-points of its own for the field's response): 13 s on 16 vCPUs (AMD EPYC).", "r²SCAN single point with band energies, 2 runs (12 atoms, 64 k-points): 13 s (bands at 42 k-points) and 14 s (bands at 49 k-points) on 4 vCPUs (Intel Xeon).", "Together these used 5.3 vCPU-minutes."]}}